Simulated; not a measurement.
{"formula": "K2NpBr2Cl4", "space_group": "C2/m", "property": "magnetic ground state among collinear orders", "method": {"name": "r²SCAN+rVV10", "program": "dft", "known_error": "On compounds of Ce, Yb and the actinides in our tests, it told rightly whether a magnet has a net moment or is an antiferromagnet in 29 of 41, and gave moments to 30 of 43 that have no magnetic order."}, "notes": ["The moments are spins alone, and a site's is that within a sphere whose radius is about 0.4 of its atom's shortest bond.", "The values with spin–orbit coupling rest on a further run, with no atom moved and the spins started along c. All the others leave it out. A small change in an actinide's spin doesn't show that the coupling matters little.", "A partly filled 5f shell has several states in r²SCAN, and a calculation can end in one that is up to 0.1 eV per atom above the lowest, with another gap and another ranking of the magnetic orders. An order of the 5f electrons can distort a crystal far more here than it really does: in our tests it strained a cubic one by 3.5%.", "The moments on neptunium are the spins alone, without the orbital moment, which opposes the spin and is usually as large or larger. The real moments on neptunium, and their order, may be quite different, or they may vanish.", "r²SCAN puts the filled 5f levels of neptunium too high and the empty ones too low, so the real gap may be much wider than r²SCAN's, as it was by 1.5 to 2 eV in our tests of three dioxides.", "With spin–orbit coupling a gap in r²SCAN+rVV10 is usually too narrow, so it needn't be nearer the real one than the gap without."], "caution": "Some of these results are doubtful; see the notes after them.", "structure": {"cell": {"a": 12.799, "b": 7.18, "c": 7.429, "beta": 124.75}, "sites": [["K", "4i", 0.2419, 0, 0.7104], ["Np", "2a", 0, 0, 0], ["Br", "4i", 0.2553, 0, 0.1635], ["Cl", "8j", 0.0475, 0.2514, 0.2895]], "relaxed_in": "r²SCAN+rVV10", "starting_structure": "a calculated one from the Alexandria database"}, "values": {"magnetic_order": "ferromagnetic", "kind_of_order_is_decided_in_this_method": false, "net_moment_μB_per_formula_unit": 3.0, "magnetisation_T": 0.12, "site_moments_μB": {"Np": 2.87}, "with_spin_orbit": {"sizes_of_spin_moments_μB": {"Np": 2.72}, "net_spin_moment_μB_per_formula_unit": 2.88}, "without_it_on_the_same_k_points": {"sizes_of_spin_moments_μB": {"Np": 2.87}, "net_spin_moment_μB_per_formula_unit": 3.0}}, "ground_state": {"method": "r²SCAN+rVV10", "program": "dft", "energy_above_hull_meV_per_atom": 12}, "notes_on_the_results": {"notes": ["By their coarse meshes of k-points, the list's energies can be several meV off.", "The runs in the list of orders had another structure, spin state or filling of the orbitals than the ground state, so their energies don't measure the coupling of its spins.", "The crystal's relaxation began in space group I4/mmm with 9 atoms in the primitive cell, and didn't keep that symmetry.", "The magnetic order is undecided, since the lowest states are too close to rank with confidence. One of them has opposed spins and no net moment, and the values are for another.", "This is the lowest state found from nine collinear starts. The list's distances and energies, per Np, are from rougher runs with fewer k-points, on one structure from earlier in the search, far from the final one. With the two compared states relaxed and with the full k-points, the best other state lies 0.1 meV per Np higher.", "Parallel spins gain 830 meV per Np by a distortion that changes the crystal's symmetry, to which an opposed order led, and the comparison allows for that. Much of that gain may come from another filling of the f orbitals, and not from the atoms' moves."]}}